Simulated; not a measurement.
{"formula": "MnOCl", "space_group": "P2_1/m", "property": "effective masses", "method": {"name": "r²SCAN+U+rVV10 without spin–orbit coupling or phonons, as the bare bands' conductivity masses, averaged over each edge's carriers at 300 K", "program": "The DFT code and BoltzTraP2 26.3.1", "known_error": "We have no test on magnets, whose masses depend strongly on the functional and the U."}, "notes": ["The layers lie in the ab plane.", "A carrier's mass is the harmonic mean over directions.", "The distance to the next band is the least at one k-point, among the states within 0.1 eV of the edge.", "The moments are held in their order, which a real crystal may have lost at 300 K. Another order, even of nearly the same energy, can halve or double a heavy mass.", "These masses can depend strongly on the U, and with the same U two codes differed by a quarter in one of our tests. Real carriers in such a crystal may hop as small polarons, which are left out.", "The remaining notes are on the crystal's structure and ground state.", "In our tests on oxides, the gap in r²SCAN with a U missed measured ones by 0.5 eV on average, and was about as often too wide as too narrow.", "r²SCAN+U+rVV10 can choose the wrong magnetic order, or give one to a crystal that really has none."], "caution": "Some of these results are doubtful; see the notes after them.", "structure": {"cell": {"a": 3.431, "b": 3.731, "c": 7.842, "beta": 97.02}, "sites": [["Mn", "2e", 0.2121, 0.25, 0.1187], ["O", "2e", 0.7736, 0.25, 0.9399], ["Cl", "2e", 0.7211, 0.25, 0.3317]], "relaxed_in": "r²SCAN+U+rVV10 (U = 1.7 eV on Mn)", "starting_structure": "a calculated one from the Alexandria database"}, "values": {"electron_mass_mₑ": 0.89, "electron_masses_by_direction_mₑ": {"along b": 0.32, "at 3° from a": 4.9, "at 3° from the normal to the ab plane": 17}, "electron_mass_within_layers_mₑ": 0.61, "electron_density_of_states_mass_mₑ": 2.2, "effective_density_of_conduction_states_at_300_K_per_cm3": 8.5e+19, "distance_to_the_next_conduction_band_of_its_spin_eV": 0.26, "hole_mass_mₑ": 2.1, "hole_masses_by_direction_mₑ": {"at 21° from [10−1]": 0.98, "along b": 3.0, "at 22° from [101]": 18}, "hole_mass_within_layers_mₑ": 2.1, "hole_density_of_states_mass_mₑ": 6.8, "effective_density_of_valence_states_at_300_K_per_cm3": 4.4e+20, "distance_to_the_next_valence_band_of_its_spin_eV": 0.41}, "ground_state": {"method": "r²SCAN+U+rVV10", "program": "dft", "energy_above_hull_meV_per_atom": 61, "magnetic_order": "antiferromagnetic"}, "notes_on_the_results": {"notes": ["The gap of these bands, 0.84 eV, is well under HSE06's, 2.17, but HSE06 can overstate the gaps of such compounds, so either may be the nearer.", "The magnetic cell is twice as large as the crystal's primitive cell. That folds the bands, so the next band can be the same one, brought from another wavevector.", "The remaining notes are on the crystal's structure and ground state.", "An estimate puts this formula's other structure higher. It rests on a stored DFT result in the DFT code's r²SCAN+U, shifted by a fit to the scale of the DFT code's r²SCAN+U+rVV10. Only the shift depends on a structure that a learned potential relaxed."]}, "run_times": {"this_property": ["r²SCAN+U+rVV10 single point with band energies, 6 runs (12 atoms, 200 k-points, spin-polarised): from 9 s (bands at 84 k-points) to 40 s (bands at 252 k-points) on 16 vCPUs, summing to 2.1 min.", "BoltzTraP2, band interpolation and Boltzmann transport (12 atoms, 8 bands, 592 irreducible k-points): 9 s on 4 vCPUs (AMD EPYC).", "Together these used 34 vCPU-minutes."]}}